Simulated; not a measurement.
{"formula": "Sr2RhO4", "space_group": "I4_1/acd", "property": "magnetic moments under pressure", "method": {"name": "r²SCAN, from cells of slightly less and more volume with the shape and atoms relaxed, at 0 K", "program": "dft", "known_error": "In our tests of r²SCAN on three strongly magnetic metals, the net moment's fall with pressure was within 12% of the measured one in two of them, but three times too small in YFe₂, and in 29 crystals whose d ln m/d ln V was 1 or more, another meta-GGA found no magnetic order in half, and typically differed by a factor of two in the rest."}, "notes": ["The remaining notes are on the crystal's structure and ground state.", "Without a U, r²SCAN can turn an insulating oxide or halide with moments into a metal.", "r²SCAN can give a metal moments that are too large, or that the real one lacks, and can choose the wrong order."], "caution": "The crystal's structure or ground state is in some doubt; see the notes after the results.", "values": {"log_moment_slope_with_log_volume": 0.07, "hydrostatic_bulk_modulus_GPa": 137}, "structure": {"origin_choice": 2, "cell": {"a": 5.448, "c": 25.834}, "sites": [["Sr", "16d", 0, 0.25, 0.0508], ["Rh", "8a", 0, 0.25, 0.375], ["O", "16d", 0, 0.25, 0.2953], ["O", "16f", 0.2004, 0.4504, 0.125]], "relaxed_in": "r²SCAN", "starting_structure": "a calculated one from the Materials Project"}, "ground_state": {"method": "r²SCAN", "program": "dft", "energy_above_hull_meV_per_atom": 0, "magnetic_order": "ferromagnetic", "kind_of_order_is_decided_in_this_method": false}, "notes_on_the_results": {"notes": ["With 2% less and more volume (steps of 0.02 in ln V), and the shape and atoms relaxed, in the same magnetic order, the pressure changes by +2.88 and −2.59 GPa, which is a bulk modulus of 137 GPa. Each 1% of volume changes a by 0.34% and c by 0.33%.", "The integral of the spin density's size, which is 0.15 μB per atom, changes by −0.12% when squeezed and by +0.14% when stretched, so d ln m/d ln V is 0.07. The net moment doesn't change.", "The remaining notes are on the crystal's structure and ground state.", "The magnetic order is undecided, since the lowest states are too close to rank with confidence.", "The Rh ions lie on a symmetry axis and, by a rough count from the net moment, may have their d level partly filled. Uniform strains that split it led to no clearly lower state, but no run started from a Jahn–Teller distortion that alternates from ion to ion. So r²SCAN could have missed a gap that needs such a distortion, or an order of the orbitals or charges.", "The ground state leaves out spin–orbit coupling, which is strong on Rh, and can change or remove the moments, and with them the order and any gap."]}, "run_times": {"this_property": ["r²SCAN relaxation in a fixed cell, 5 runs (28 atoms, 243 k-points, spin-polarised): from 23 s (1 step) to 60 s (5 steps) on 16 vCPUs (AMD EPYC), summing to 3.6 min."]}}